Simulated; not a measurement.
{"formula": "Ga2GeS", "space_group": "I-42d", "property": "second-order optical susceptibility", "method": {"name": "r²SCAN perturbation theory to third order, for the electrons at low frequency with the ions held", "program": "The DFT code, with our own scripts for the figures over directions", "known_error": "In our tests on CdTe, ZnGeP₂, GaAs and ZnO, whose gaps in r²SCAN are under 1.5 eV, the largest entries were 1.2, 1.2, 1.35 and 3.2 times those measured with infrared light (ZnO's by Zu et al., arXiv:2304.14532), and a smaller entry was far rougher."}, "notes": ["The response has local fields but no excitons, and keeps r²SCAN's own gap, which is about 1.2 eV on its k-mesh, though a mesh can miss the band edges.", "d is half of χ⁽²⁾, in Voigt's notation with x, y and z along a, b and c. Symmetry, and Kleinman's at low frequency, gives the entries that aren't listed, and all change sign in the inverted crystal.", "A powder's d is Kurtz and Perry's root mean square over orientations, which ignores phase matching. The largest d is a size, without its sign.", "A direction in square brackets is a lattice vector's.", "The remaining notes are on the crystal's structure and ground state.", "The gap in r²SCAN is typically 20 to 30% too narrow, by our tests."], "structure": {"cell": {"a": 5.582, "c": 11.331}, "sites": [["Ga", "8d", 0.2438, 0.25, 0.125], ["Ge", "4a", 0, 0, 0], ["S", "4b", 0, 0, 0.5]], "relaxed_in": "r²SCAN", "starting_structure": "a calculated one from the Alexandria database"}, "values": {"powder_d_pm_per_V": 88.4, "largest_d_with_pump_and_harmonic_polarised_alike_pm_per_V": 121, "light_polarised_for_that_d": "along [221]", "d_pm_per_V": {"d14": -105}, "refractive_indices_for_light_polarised": {"across c": 3.278, "along c": 3.436}, "miller_ratio_pm_per_V": 0.086}, "ground_state": {"method": "r²SCAN", "program": "dft", "energy_above_hull_meV_per_atom": 11, "magnetic_order": "none"}, "notes_on_the_results": {"notes": ["Miller's ratio is the powder's d over the cube of the mean linear susceptibility. The run bounds its own numerical error at 0.52 pm/V in an entry of d."]}, "run_times": {"this_property": ["r²SCAN DFPT Raman tensors and χ⁽²⁾ with their ground state (8 atoms, 4×4×4 k-mesh, 10×10×10 k-mesh for the density and further k-points of its own for the field's response): 3.9 min on 16 vCPUs (AMD EPYC)."]}}